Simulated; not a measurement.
{"formula": "Ca2Au3Ga5", "space_group": "Cmc2_1", "property": "relaxed structure and formation energy", "method": {"name": "r²SCAN", "program": "our DFT code", "known_error": "On alloys and other crystals with few anions or none in our tests, it missed measured formation enthalpies by 0.05 eV per atom and volumes by 1.5% on average. Its competing phases and elements may have used any of our builds. Put on one zero, their energies agreed within 0.13 meV per atom in nine of ten, but about one magnetic run in fifty ended in another state."}, "notes": ["A learned potential took the relaxation's first steps, and DFT finished it. No distortion of lower symmetry was looked for, except any that an order of spins or orbitals brings, so the crystal may be unstable against one.", "The values with spin–orbit coupling rest on a further run, with no atom moved. All the others leave it out. In our tests on six compounds, our DFT code and VASP differed by 0.01 eV per atom on average in the coupling's effect on the formation energy.", "The hull is built from a list of measured and predicted phases of these elements, in the same method. Most of those were relaxed by a learned potential and then loosely by DFT, which in a few left the potential's cell as it was.", "In our tests the cohesive energies of 22 transition metals missed by 0.4 eV per atom on average, and a compound carries its elements' errors in proportion.", "The states at the Fermi level are averaged over about 0.1 eV.", "A label such as Ca1 counts that element's sites, in the structure's order.", "The formation energy is relative to fcc Ca, fcc Au and α-Ga."], "values": {"formation_energy_eV_per_atom": -0.566, "energy_above_hull_meV_per_atom": 19, "cohesive_energy_eV_per_atom": 3.43, "band_gap_eV": 0.0, "states_at_fermi_level_per_eV_per_atom": 0.34, "unenhanced_sommerfeld_coefficient_mJ_per_K2_per_mol_of_atoms": 0.81, "density_g_per_cm3": 8.77, "volume_Å3_per_atom": 19.32, "magnetic_order": "none", "formation_energy_with_spin_orbit_eV_per_atom": -0.586, "band_gap_with_spin_orbit_eV": 0.0, "states_at_fermi_level_with_spin_orbit_per_eV_per_atom": 0.34, "dimensions_of_bonding": 3, "is_polar": true, "nearest_neighbours_Å": {"Au–Ga": 2.59, "Ga–Ga": 2.63, "Ca–Au": 2.99, "Ca–Ga": 3.04}, "neighbours": {"Ca1": "6 Au at 2.99 to 3.41 Å, 8 Ga at 3.04 to 3.45 Å and 2 Ca at 3.53 Å", "Ca2": "10 Ga at 3.11 to 3.51 Å and 7 Au at 3.16 to 3.71 Å", "Au1": "6 Ga at 2.60 to 2.88 Å and 4 Ca (1 at 2.99, 2 at 3.16 and 1 at 3.41 Å)", "Au2": "7 Ga at 2.63 to 2.72 Å and 4 Ca (2 at 3.37, 1 at 3.61 and 1 at 3.71 Å)", "Au3": "5 Ga (2 at 2.59, 1 at 2.68 and 2 at 2.72 Å) and 5 Ca (2 at 3.15, 2 at 3.16 and 1 at 3.45 Å)", "Ga1": "3 Au (2 at 2.59 and 1 at 2.77 Å), 3 Ga (1 at 2.63 and 2 at 3.26 Å) and 4 Ca (2 at 3.14, 1 at 3.21 and 1 at 3.25 Å)", "Ga2": "4 Ga (1 at 2.63, 1 at 2.79 and 2 at 3.18 Å), 3 Au (2 at 2.65 and 1 at 2.72 Å) and 3 Ca (2 at 3.11 and 1 at 3.28 Å)", "Ga3": "4 Au (1 at 2.60, 2 at 2.67 and 1 at 2.69 Å), 3 Ga (1 at 2.79 and 2 at 3.18 Å) and 3 Ca (2 at 3.16 and 1 at 3.26 Å)", "Ga4": "4 Au (1 at 2.63, 1 at 2.68 and 2 at 2.88 Å), 5 Ga (1 at 2.71, 2 at 3.26 and 2 at 3.31 Å) and 3 Ca (2 at 3.45 and 1 at 3.51 Å)", "Ga5": "4 Au (2 at 2.65 and 2 at 2.72 Å), 1 Ga at 2.71 Å and 5 Ca (2 at 3.04, 2 at 3.25 and 1 at 3.34 Å)"}, "shortest_distances_of_other_pairs_Å": {"Au–Au": 3.97}, "lowest_mixture_of_other_formulas": [{"formula": "CaAuGa3", "space_group": "Cmcm", "share_of_atoms": 0.5, "formation_energy_eV_per_atom": -0.56, "structure_is_by_analogy": true}, {"formula": "CaAu2Ga2", "space_group": "P4/nmm", "share_of_atoms": 0.5, "formation_energy_eV_per_atom": -0.605, "structure_is_by_analogy": true}], "energy_above_that_mixture_meV_per_atom": 17}, "structure": {"cell": {"a": 4.453, "b": 25.118, "c": 6.909}, "sites": [["Ca", "4a", 0, 0.0145, 0], ["Ca", "4a", 0, 0.3245, 0.0194], ["Au", "4a", 0, 0.1064, 0.7255], ["Au", "4a", 0, 0.2764, 0.5271], ["Au", "4a", 0, 0.4464, 0.79], ["Ga", "4a", 0, 0.1057, 0.325], ["Ga", "4a", 0, 0.2068, 0.2263], ["Ga", "4a", 0, 0.2066, 0.8231], ["Ga", "4a", 0, 0.3805, 0.4846], ["Ga", "4a", 0, 0.4494, 0.1833]], "relaxed_in": "r²SCAN", "before_relaxation": {"source": "a calculated one from the Alexandria database", "space_group": "Cmc2_1", "cell": {"a": 4.506, "b": 25.357, "c": 7.019}, "sites": [["Ca", "4a", 0, 0.0143, 0], ["Ca", "4a", 0, 0.3244, 0.0236], ["Au", "4a", 0, 0.1063, 0.7269], ["Au", "4a", 0, 0.2759, 0.5315], ["Au", "4a", 0, 0.4475, 0.7913], ["Ga", "4a", 0, 0.1055, 0.3228], ["Ga", "4a", 0, 0.2067, 0.23], ["Ga", "4a", 0, 0.2066, 0.8268], ["Ga", "4a", 0, 0.3801, 0.4897], ["Ga", "4a", 0, 0.449, 0.1834]]}}, "notes_on_the_results": {"notes": ["The crystal lies 19 meV per atom above another structure of this formula, one from Alexandria in space group Ibam. That structure has a formation energy of −0.584 eV per atom and 20.0 Å³ per atom, and is listed with 20 atoms in its primitive cell. On its own mesh of k-points, that structure's gap is zero in r²SCAN.", "No lower state came from starting with parallel spins."]}, "run_times": {"relaxation_and_ground_state": ["The learned potential PET-MAD, first guess at the structure, which DFT may not use (20 atoms): 12 s on 4 vCPUs (Intel Xeon).", "Our DFT code, r²SCAN single point (20 atoms, 36 k-points, spin-polarised): 40 s on 4 vCPUs (Intel Xeon).", "Our DFT code, r²SCAN single point, 4 runs (20 atoms): from 14 s (135 k-points, light settings) to 46 s (135 k-points, spin-polarised, light settings) on 16 vCPUs (Intel Xeon), summing to 2.1 min.", "Our DFT code, r²SCAN relaxation (20 atoms, 120 k-points, 4 steps): 22 s on 16 vCPUs (AMD EPYC).", "Our DFT code, r²SCAN single point with band energies (20 atoms, 120 k-points, bands at 123 k-points): 61 s on 16 vCPUs (Intel Xeon).", "Our DFT code, r²SCAN single point with density of states (20 atoms, 100 k-points, 800-point k-mesh for the density of states): 75 s on 16 vCPUs (Intel Xeon).", "Our DFT code, r²SCAN+SOC single point with density of states (20 atoms, 100 k-points, 800-point k-mesh for the density of states): 3.2 min on 16 vCPUs (Intel Xeon).", "Together these used 2.2 vCPU-hours."]}}